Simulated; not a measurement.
{"formula": "BaAu10Sn", "space_group": "Pmmm", "property": "Bader charges", "method": {"name": "r²SCAN, with Bader's analysis of the density", "program": "our DFT code", "known_error": "In our tests on over 100 crystals, our DFT code's and VASP's mean charges of an element differed by 0.01 e in the median, and by about 0.3 e at most, in perchlorates, where our DFT code's match a calculation with all the electrons."}, "notes": ["Sites are numbered by element in the order of the structure's list, and are given only where an element's atoms differ by 0.05 e or more.", "A Bader charge is not an oxidation state: in a salt it's usually smaller, and in an alloy it also counts how the atoms share the space.", "Our own script averages the atoms' charges, and gives any maximum of the density on a bond between two like atoms of a non-metal or metalloid to those atoms.", "Electrons between the atoms, as in an electride, count as an atom's unless the density has a maximum there.", "The values leave out spin–orbit coupling."], "values": {"mean_charges_e": {"Ba": 1.42, "Au": -0.21, "Sn": 0.7}, "charges_of_unlike_sites_e": {"Au1": -0.13, "Au2": -0.26, "Au3": -0.21, "Au4": -0.28, "Au5": -0.19}, "mean_basin_volumes_Å3": {"Ba": 24.7, "Au": 20.8, "Sn": 24.8}}, "structure": {"cell": {"a": 4.676, "b": 5.653, "c": 9.732}, "sites": [["Ba", "1a", 0, 0, 0], ["Au", "1d", 0.5, 0, 0.5], ["Au", "1f", 0.5, 0.5, 0], ["Au", "2q", 0, 0, 0.3443], ["Au", "2r", 0, 0.5, 0.1978], ["Au", "4v", 0.5, 0.2455, 0.2464], ["Sn", "1g", 0, 0.5, 0.5]], "relaxed_in": "r²SCAN", "starting_structure": "a calculated one from the Alexandria database"}, "ground_state": {"method": "r²SCAN", "program": "our DFT code", "energy_above_hull_meV_per_atom": 58, "magnetic_order": "none"}, "run_times": {"this_property": ["Our DFT code, r²SCAN single point with Bader charges (12 atoms, 360 k-points): 16 s on 16 vCPUs (AMD EPYC)."]}}